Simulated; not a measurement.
{"formula": "MnAl2Se3S", "space_group": "P1", "property": "surface energy and band edges", "of": {"face": "(0 1 0)", "terminations": ["Mn, with Se at 0.59 Å beneath it as cut", "Se, with Al at 0.65 Å beneath it as cut"]}, "method": {"name": "r²SCAN on a slab", "program": "dft"}, "notes": ["The cut breaks 5.9 Mn–Se (2.55 Å) and 2.9 Al–Se (2.39 Å) bonds per nm², for the two new faces together.", "The slab's two sides differ, so its energy and stress are their means, and any pair of numbers is in the order of the terminations.", "The slab is bare and stoichiometric. A learned potential (PET-OMat) chose its cut.", "The remaining notes are on the crystal's structure and ground state.", "r²SCAN can choose the wrong magnetic order, or give one to a crystal that really has none."], "caution": "Some of these results are doubtful; see the notes after them.", "structure": {"cell": {"a": 5.628, "b": 5.679, "c": 6.631, "alpha": 115.28, "beta": 114.29, "gamma": 90.54}, "sites": [["Mn", "1a", 0, 0, 0], ["Al", "1a", 0.2418, 0.7312, 0.4868], ["Al", "1a", 0.4846, 0.4861, 0.9951], ["Se", "1a", 0.1123, 0.5899, 0.7261], ["Se", "1a", 0.6003, 0.1188, 0.7272], ["Se", "1a", 0.8598, 0.8613, 0.2601], ["S", "1a", 0.3692, 0.389, 0.2463]], "relaxed_in": "r²SCAN", "starting_structure": "a calculated one from the Open Quantum Materials Database", "slab": {"atoms": 56, "thickness_A": 20.0, "surface_cell": {"a": 5.63, "b": 12.09, "gamma": 90.8}}}, "values": {"mean_surface_energy_J_per_m2": null, "ionisation_energy_eV": null, "electron_affinity_eV": null}, "ground_state": {"method": "r²SCAN", "program": "dft", "energy_above_hull_meV_per_atom": 3, "magnetic_order": "antiferromagnetic"}, "notes_on_the_results": {"notes": ["As cut, the slab has an electric field inside, from a polar cut or from charge that passes between its sides, and it wasn't relaxed. Another termination of this face needn't have one. Such a field tilts a slab's levels, and makes its energy depend on its thickness. So its figures are unreliable, and none is given as a value.", "The remaining notes are on the crystal's structure and ground state.", "Without a U, the gap in r²SCAN of a compound with moments on an open d shell can be several times too narrow."], "on_the_method": {"known_error": "None applies, since it gives no value."}}, "run_times": {"this_property": ["The learned potential PET-OMat, first guess at the structure, which DFT may not use (14 atoms): 10 s on 4 vCPUs (AMD EPYC).", "The learned potential PET-OMat, screening and relaxations of candidate slabs, 6 runs (at most 96 atoms): from 65 s (1 face) to 3.5 min (13 faces) on 16 vCPUs, summing to 12 min.", "r²SCAN single point, 34 runs (spin-polarised): from 7 s (14 atoms, 40 k-points) to 8.9 min (70 atoms, 45 k-points, cell with vacuum) on 16 vCPUs, summing to 85 min.", "r²SCAN relaxation in a fixed cell, 2 runs (4 k-points, spin-polarised, cell with vacuum): 77 s (56 atoms, 6 steps) and 3.7 min (84 atoms, 7 steps) on 16 vCPUs.", "r²SCAN single point with band energies (84 atoms, 9 k-points, bands at 14 k-points, spin-polarised, cell with vacuum): 6.3 min on 16 vCPUs (AMD EPYC).", "r²SCAN single point with band energies (14 atoms, 24 k-points, bands at 1 k-point, spin-polarised): 17 s on 4 vCPUs (AMD EPYC).", "HSE06 single point with band energies (14 atoms, 24 k-points, bands at 5 k-points, spin-polarised): 54 s on 16 vCPUs (AMD EPYC).", "HSE06 single point (56 atoms, 4 k-points, spin-polarised, cell with vacuum): 5.5 min on 16 vCPUs (AMD EPYC).", "Together these used 31 vCPU-hours.", "These runs were for 10 cuts of its faces together."]}}